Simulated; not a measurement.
{"formula": "Sr2ZnS3", "space_group": "Pnma", "property": "band gap", "method": {"name": "HSE06, without phonons or spin–orbit coupling, but for the values that name the coupling", "program": "dft", "known_error": "In our tests on 150 semiconductors to which it gave 1 to 4 eV, HSE06 missed the measured gap by 0.3 eV on average, and was up to about 1 eV too narrow in ionic ones."}, "values": {"band_gap_eV": 3.37, "gap_type": "direct", "valence_top_at": "Γ", "conduction_bottom_at": "Γ", "least_direct_gap_eV": 3.37, "band_gap_with_spin_orbit_eV": 3.35}, "structure": {"cell": {"a": 8.481, "b": 4.072, "c": 16.438}, "sites": [["Sr", "4c", 0.0804, 0.25, 0.2149], ["Sr", "4c", 0.2424, 0.25, 0.9579], ["Zn", "4c", 0.128, 0.25, 0.6338], ["S", "4c", 0.0061, 0.25, 0.4006], ["S", "4c", 0.1812, 0.25, 0.7737], ["S", "4c", 0.3737, 0.25, 0.5719]], "relaxed_in": "r²SCAN", "starting_structure": "a calculated one from the Materials Project"}, "ground_state": {"method": "r²SCAN", "program": "dft", "energy_above_hull_meV_per_atom": 36, "band_gap_eV": 2.8, "magnetic_order": "none"}, "notes_on_the_results": {"notes": ["The gap with spin–orbit coupling is HSE06's, less the 0.02 eV that the coupling takes from the gap in r²SCAN on this structure."]}, "run_times": {"this_property": ["HSE06 single point (24 atoms, 24 k-points): 21 s on 32 vCPUs (AMD EPYC).", "r²SCAN+SOC single point with band energies (24 atoms, 16 k-points, with a search for the band edges over many further k-points): 24 s on 16 vCPUs (AMD EPYC).", "Together these used 18 vCPU-minutes.", "Of these, the runs added for a study of the band edges with spin–orbit coupling (methods run: r²SCAN+SOC) used 6.4 vCPU-minutes.", "A calculation may also rest on runs that weren't added for it."]}}